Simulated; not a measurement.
{"formula": "Ag3InHfTe4", "space_group": "P-43m", "property": "refractive index and optical absorption", "method": {"name": "r²SCAN+rVV10 by independent particles, moved to HSE06's gap, without excitons, local fields, phonons or spin–orbit coupling", "program": "dft", "known_error": "In our tests on 54 crystals with direct gaps over 1.2 eV, it missed the refractive index measured below the gap by 3% on average, while Abbe numbers were about a quarter too high, and absorption near the edge was often only half the measured."}, "notes": ["If p, d or f levels of Te form a band edge, spin–orbit coupling mixes them, which can brighten a weak or forbidden transition, though not one that parity forbids.", "The onsets share the error of HSE06's gap. In our tests on nine compounds of Cu with an early transition metal, HSE06 was usually too wide, by 0.3 eV on average, and in two such oxides of Ag it was within 0.25.", "The remaining notes are on the crystal's structure and ground state.", "r²SCAN+rVV10 puts Cu's and Ag's filled d levels too high, so such a compound's gap is typically 0.6 to 1.1 eV too narrow, and can close."], "caution": "Some of these results are doubtful; see the notes after them.", "values": {"refractive_index_at_long_wavelengths": 2.81, "electronic_permittivity": 7.88, "refractive_index_at_589_nm": 3.36, "abbe_number": null, "onset_of_direct_absorption_at_1_per_μm_eV": 2.1, "onset_above_band_gap_eV": 0.03, "onset_of_direct_absorption_at_10_per_μm_eV": 2.62, "direct_absorption_at_589_nm_per_μm": 1.1, "efficiency_of_an_ideal_solar_cell_0.5_μm_thick_by_direct_absorption_percent": 19.8}, "structure": {"cell": {"a": 6.733}, "sites": [["Ag", "3c", 0, 0.5, 0.5], ["In", "1a", 0, 0, 0], ["Hf", "1b", 0.5, 0.5, 0.5], ["Te", "4e", 0.2669, 0.2669, 0.2669]], "relaxed_in": "r²SCAN+rVV10", "starting_structure": "a calculated one from the Open Quantum Materials Database"}, "ground_state": {"method": "r²SCAN+rVV10", "program": "dft", "energy_above_hull_meV_per_atom": 187, "magnetic_order": "none"}, "notes_on_the_results": {"notes": ["Every transition is moved up by 0.40 eV, which makes the least direct gap 2.07 eV, as in HSE06. That is also its band gap.", "The transition across r²SCAN+rVV10's least direct gap, at X, is weak: its Kane energy 2|p|²/m is 0.39 eV, as a mean over polarisations. The first transition at that point whose mean Kane energy is 1 eV or more lies 0.62 eV higher.", "Up to 9 eV, the mean ε₂, smoothed by 0.1 eV, has peaks of 16 at 3.4 eV, 14 at 3.9 eV, 7.0 at 5.2 eV and 7.6 at 6.5 eV.", "Light of 589 nm lies above the direct gap, so the index there is the real part of a complex one, which we haven't tested and which can change fast with the wavelength. The index rises by 0.4990 from 656 to 486 nm, for an Abbe number of 4.7, which doesn't count, since the crystal absorbs at or near those wavelengths.", "Sunlight (AM1.5G) offers 13.1 mA/cm² above the band gap of 2.07 eV, of which a film 500 nm thick on a mirror, with no reflection at its front, absorbs 12.2. With only the radiative loss of a perfect absorber with that gap, a film's efficiency would be 19.8%."]}, "run_times": {"this_property": ["HSE06 single point with band energies (9 atoms, 32 k-points, bands at 1 k-point): 18 s on 16 vCPUs (AMD EPYC).", "r²SCAN+rVV10 single point with independent-particle optics (9 atoms, 54 k-points, 138 bands, k·p interpolation between the k-points): 44 s on 4 vCPUs (AMD EPYC).", "r²SCAN+rVV10 single point with independent-particle optics (9 atoms, 54 k-points, 1 k-point for the optics, 24 empty bands): 31 s on 4 vCPUs (AMD EPYC).", "Together these used 9.8 vCPU-minutes."]}}